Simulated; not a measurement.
{"fragment": "MoF5", "formula": "MoF5", "covered_by": "Mo*, 24 in the cell, or 17.7 a nm²", "face": "Mo₃Si(110)", "about": "Part of a network of reactions for the thermal atomic layer deposition of Mo3Si on itself. The slab was cut from the crystal at rev-vdW-DF2's lattice (a = 4.891 Å), and is 6.7 Å thick, with its lowest 44% of atoms held and Si outermost. In rev-vdW-DF2 it had the lowest surface energy of 15 endings of 5 low-index faces that aren't polar, each in its smallest cell, at chemical potentials midway between those of the film's equilibria with its two neighbouring solids. In rev-vdW-DF2's tests of this slab with Cl, CO and an adatom, a finer k-mesh than the energies' moved an energy of adsorption by up to 0.008 eV (0.5%), a wider cell (where the site was the same) by 0.005 eV (0.3%), and more held layers by 0.05 eV (3.1%), where the percentages are of those energies' mean size.", "method": "Plane-wave PAW DFT in our DFT code. rev-vdW-DF2 made the structures and vibrations, from starts that learned potentials proposed, and r²SCAN+rVV10, optB88-vdW and RPBE are single points on those structures. optB88-vdW is close kin to rev-vdW-DF2, so their agreement shows little. RPBE has no dispersion, so it binds large fragments too weakly, to the slab and to each other. A star marks what is adsorbed. Energies are electronic, with no zero-point energy unless they say so. PET-MAD ran with D3 dispersion. The slab is Mo48Si24, with its lowest 32 atoms held, in a cell of 1.35 nm² by 25 Å, with a dipole correction. Its k-mesh is 2×2 shifted for structures and 3×3 shifted for energies, which are extrapolated from a Gaussian smearing of 0.2 eV. Each energy had a search for lower electronic states. rev-vdW-DF2's also tested for a magnet, and the other methods have spin only where it found one. In a bond or a structure the slab's atoms are marked (s) and the layer's (l), and z is from the slab's highest atom under the layer alone. Atoms count as bonded within 1.22 times the sum of their covalent radii plus 0.1 Å, and hollows of different stacking aren't told apart. Wavenumbers are with the slab held still, so by the reduced mass the stretch of a bond to one of its atoms is too low, by up to about half where that atom is much the lighter. The layer is held still too, so the stretch of a heavy atom's bond to one of its light atoms can be several times too low. The layer serves as the surface. Its atoms stay near their places in the lowest arrangement found in which all touch the slab, and none of the slab's moves by over about 1.8 Å. Each energy is taken against that layer alone. Whatever the equation names is added to the whole layer. Whether such a layer would form, or last at a process's temperature, isn't tested here.", "the_layer_alone_in_rev-vdW-DF2": {"copies_by_their_bonds": {"Mo to 3 Mo and 3 Si": 8, "Mo to 2 Mo and 2 Si": 8, "Mo to 1 Si": 8}, "contacts_of_bonding_length_between_copies": {"Mo–Mo": 80}}, "known_errors": ["Against 9 binding energies of H, O and small molecules on Ru, Rh and Ir, derived from measurements, the mean absolute error was 0.33 eV (29% of the mean size) in rev-vdW-DF2, 0.49 (43%) in r²SCAN+rVV10, 0.33 (29%) in optB88-vdW and 0.29 (25%) in RPBE. In rev-vdW-DF2, all of them were too strong. RPBE's error is mostly that of NH₃ and two alkanes, which it binds too weakly or not at all. In rev-vdW-DF2, 7 differences between them of over 0.2 eV (0.61 on average) were 25% off, and 100% had the right sign. So rev-vdW-DF2 missed our pass mark (0.2 eV and 25%, with differences under 50% off and 85% right in sign). Trends between faces are barely tested. No measured case had a halogen, a precursor or a large ligand, or was on Mo or a compound.", "In all 26 whole reactions that were checked against tabulated enthalpies (of metal halides, carbonyls and RuO₄), all four methods put the way from the gaseous precursor to the film too far uphill, by a mean 1.6 to 1.9 eV a molecule (47% to 57% of the mean size). Their spread doesn't show this error, and how it's shared among the steps is unknown.", "That check is of clean faces. Among spectators only two values were checked, water's binding among O on Ru and CO's barrier to burning among O on Rh (with 0.44 of a layer, against the measured 0.5), and the mean absolute error was 0.18 eV (20% of the mean size) in rev-vdW-DF2, 0.33 (37%) in r²SCAN+rVV10, 0.18 (21%) in optB88-vdW and 0.27 (30%) in RPBE. These are too few for a pass.", "A lower arrangement may exist. A fragment that is no step's reactant has seldom had such a start.", "Of 161 random states and tops on covered faces, a search twice as long from another seed found one lower by over 0.1 eV for 29 (18%), by 1.12 eV at most, and only a higher one for 25. It found one for 1 of the 2 that had none.", "In 14 random cases with no spin in the narrower cells, VASP's r²SCAN+rVV10 gave the saddles' heights over their two ends within 0.008 eV of this program's on average (1.0% of their mean size), and 0.04 eV at worst."], "search": "The learned potential PET-MAD relaxed 112 starts, and then 96 changes to the lowest. The starts brought the free molecule down onto the layer, and as that could bond its centre to the surface, 72 more were docked. Another learned potential relaxed the lowest again, with more starts. DFT relaxed 5 of the proposed structures.", "reaction": "MoF5(g) → MoF5*", "its_energy_eV": {"covered": {"rev-vdW-DF2": -5.76, "r²SCAN+rVV10": -6.59, "optB88-vdW": -5.84, "RPBE": -4.39, "range": "2.20 eV, 39% of their mean size (0.83 eV without RPBE)", "signs": "agree"}}, "in_rev-vdW-DF2": {"bonded": "Mo to 6 Mo; F to 1 Mo (×3); F to 2 Mo", "bonds_to_the_slab_Å": {"Mo1–Mo(l)": [2.83, 2.88, 2.99, 3.05, 3.08, 3.26], "F2–Mo(l)": [2.01], "F3–Mo(l)": [2.02], "F4–Mo(l)": [1.97], "F6–Mo(l)": [2.21, 2.24]}, "own_bonds_Å": {"Mo1–F2": 2.12, "Mo1–F3": 2.15, "Mo1–F4": 2.19, "Mo1–F5": 1.9, "Mo1–F6": 2.32}, "bader_charge_e": -1.82, "bader_charges_e": {"Mo1": 1.45, "F2": -0.65, "F3": -0.67, "F4": -0.66, "F5": -0.59, "F6": -0.71}, "work_function_eV": {"the_layer_alone": 4.19, "with_it": 5.14}, "moment_of_the_cell_μB": 0.52, "wavenumbers_cm-1": "64 72 100 117 123 162 175 198 205 228 256 290 304 345 427 473 497 596", "structure_Å": "Mo1 0.00 0.00 3.88; F2 -1.82 0.90 4.51; F3 -1.17 -1.73 4.39; F4 1.38 -1.60 4.45; F5 0.41 0.38 5.70; F6 0.72 2.21 3.77; Mo(l) 1.73 -2.05 2.57; Mo(l) -0.03 1.89 1.71; Mo(l) -1.66 -2.49 2.58; Mo(l) -2.37 0.82 2.57; Mo(l) -0.58 -0.97 1.02; Mo(l) 1.97 0.41 1.59; Mo(l) 2.48 2.93 2.59"}, "notes": ["So that value says nothing of the layer's effect, and isn't given."], "doubts": ["Some of these results are doubtful; see the notes after them."], "notes_on_the_results": {"doubts": ["MoF5* has a moment in r²SCAN+rVV10 that differs from rev-vdW-DF2's by over 2 μB, so that energy may include the slab's own magnetism.", "In rev-vdW-DF2 2 of 5 starts of MoF5* didn't stay as they were. The lowest of those became MoF* + 4 F*, 2.61 eV below the given state, which may be short-lived.", "On PET-MAD 70 of 112 starts of MoF5* broke up, so it may split as it lands. Its state is only the lowest that stayed whole."]}, "run_times": ["a search for a fragment's layers with the learned potential PET-MAD (100 atoms): 3,486 s on 16 vCPUs (AMD EPYC).", "anneals by molecular dynamics, and relaxations with a learned potential, and not DFT (96 atoms): 92 s on one shared H100.", "relaxations with a learned potential, and not DFT, 2 runs (96 to 102 atoms): 1 to 21 s each on one shared H100.", "rev-vdW-DF2 relaxation of a slab in our DFT code, 10 runs (96 to 102 atoms): 195 to 1,061 s each on 16 vCPUs (AMD EPYC, Intel Xeon).", "rev-vdW-DF2 single point on a slab in our DFT code, with a search for lower electronic states, 3 runs (96 atoms): 31 to 712 s each on 16 vCPUs (AMD EPYC, Intel Xeon).", "a search for a fragment's poses with the learned potential PET-MAD (102 atoms): 1,981 s on 16 vCPUs (AMD EPYC).", "r²SCAN+rVV10 single point on a slab in our DFT code, with a search for lower electronic states (96 atoms): 244 s on 16 vCPUs (AMD EPYC).", "optB88-vdW single point on a slab in our DFT code, with a search for lower electronic states (96 atoms): 159 s on 16 vCPUs (Intel Xeon).", "RPBE single point on a slab in our DFT code, with a search for lower electronic states (96 atoms): 129 s on 16 vCPUs (Intel Xeon).", "rev-vdW-DF2 single point on a slab in our DFT code, with a search for lower electronic states (102 atoms): 349 s on 32 vCPUs (AMD EPYC).", "rev-vdW-DF2 force constants of an adsorbate by finite differences in our DFT code (102 atoms): 2,844 s on 16 vCPUs (Intel Xeon).", "r²SCAN+rVV10 single point on a slab in our DFT code, with a search for lower electronic states (102 atoms): 615 s on 32 vCPUs (AMD EPYC).", "optB88-vdW single point on a slab in our DFT code, with a search for lower electronic states (102 atoms): 442 s on 32 vCPUs (Intel Xeon).", "RPBE single point on a slab in our DFT code, with a search for lower electronic states (102 atoms): 393 s on 32 vCPUs (AMD EPYC)."]}